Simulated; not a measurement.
{"formula": "MnPtSn", "space_group": "F-43m", "property": "relaxed structure and ground state", "method": {"name": "SCAN", "program": "VASP 6.6.1", "in_general": "The crystal is relaxed with density functional theory in VASP, a plane-wave PAW code, using SCAN, a meta-GGA functional, with spin. DFT starts from a learned potential's guess (PET-MAD or PET-OMat) where that lies near the starting structure, and from the starting structure too where the guess goes far. A few collinear magnetic orders are tried wherever a moment survives, and the relaxation keeps the starting symmetry unless such an order lowers it. All this is at 0 K, for perfectly ordered crystals, without zero-point energy, spin–orbit coupling, a Hubbard U or long-range dispersion forces. VASP gives the energies, forces and stresses, and our own optimiser moves the atoms and the cell, with the stress corrected for the finite cutoff."}, "structure": {"cell": {"a": 6.169}, "sites": [["Mn", "4a", 0, 0, 0], ["Pt", "4c", 0.25, 0.25, 0.25], ["Sn", "4b", 0.5, 0.5, 0.5]], "relaxed_in": "SCAN", "starting_structure": "a measured one from the Crystallography Open Database", "before_relaxation": {"space_group": "F-43m", "cell": {"a": 6.263}, "sites": [["Mn", "4a", 0, 0, 0], ["Pt", "4c", 0.25, 0.25, 0.25], ["Sn", "4b", 0.5, 0.5, 0.5]]}}, "values": {"volume_Å3_per_atom": 19.56, "density_g_per_cm3": 10.43, "formation_energy_eV_per_atom": -0.598, "band_gap_eV": 0.0, "magnetic_order": "ferromagnetic", "net_spin_moment_μB_per_formula_unit": 4.06, "largest_atomic_spin_moment_μB": 4.09}, "measured": ["Measured at an unlisted temperature: a = 6.263 Å (Masumoto and Watanabe, Transactions of the Japan Institute of Metals, 1973; COD 1522488). The relaxed volume is 4.4% smaller."], "notes_on_the_results": {"notes": ["Relaxed MnPtSn: space group F-43m, 3 atoms in the primitive cell, 19.56 Å³ per atom, 10.43 g/cm³", "Neighbours: Mn has 4 Pt at 2.67 Å and 6 Sn at 3.08 Å. Pt has 4 Mn at 2.67 Å and 4 Sn at 2.67 Å. Sn has 4 Pt at 2.67 Å and 6 Mn at 3.08 Å.", "Formation energy: −0.598 eV per atom, from antiferromagnetic δ-Mn (space group Im-3m, not its usual form), fcc Pt (space group Fm-3m, ferromagnetic in SCAN, unlike the real metal) and grey Sn (space group Fd-3m).", "Magnetism: ferromagnetic, with a net moment of 4.06 μB per formula unit (μ₀M = 0.806 T). The moments within atomic spheres, whose radii are about 0.4 of each atom's shortest bond and so grow with it, are Mn 4.09, Sn −0.08 μB.", "This is the lowest state found from five collinear starts. On the structure relaxed from parallel spins, rougher runs with fewer k-points give the states these energies in meV per Mn, by the share of Mn–Mn pairs that are opposed: parallel, 0; 1/4 at 4.36 Å and half at 6.17 Å, +6.6; half at 4.36 Å and all at 6.17 Å, +40; 2/3 at 4.36 Å and 1/3 at 6.17 Å, +52. With each relaxed and with the full k-points, the best other state lies 11.9 meV per Mn higher. The best other state turns over less often than the simplest orders do, as with two layers up and two down, or unevenly, as with one spin in four. The lowest of those simplest orders lies at +40 meV per Mn with the full k-points. The list leaves out further states, from +76 up.", "Band gap (SCAN): none, so it is a metal. The density of states at the Fermi level, averaged over about 0.1 eV, is 0.58 per eV per atom. Its spin polarisation is 27%, in favour of the minority spin."]}, "run_times": {"this_calculation": ["VASP, SCAN single point, 5 runs (spin-polarised, light settings): from 79 s (3 atoms, 5×5×5 k-mesh) to 5.1 min (6 atoms, 216 k-points) on 4 vCPUs (AMD EPYC), summing to 16 min.", "VASP, SCAN single point, 4 runs (spin-polarised): from 4.4 min (6 atoms, 500 k-points) to 35 min (12 atoms, 432 k-points) on 16 vCPUs (AMD EPYC), summing to 61 min.", "The learned potential PET-OMat, finite-difference Hessian to precondition DFT's relaxation, 4 runs: from 8 s (3 atoms) to 10 s (12 atoms) on 4 vCPUs (AMD EPYC), summing to 37 s.", "VASP, SCAN relaxation, 4 runs (spin-polarised): from 6.7 min (3 atoms, 7×7×7 k-mesh, 3 steps) to 25 min (12 atoms, 100 k-points, 4 steps) on 16 vCPUs, summing to 52 min.", "VASP, SCAN single point with band energies (3 atoms, 12×12×12 k-mesh, bands at 72 k-points, spin-polarised): 6.1 min on 16 vCPUs (AMD EPYC).", "Together these used 33 vCPU-hours."]}}